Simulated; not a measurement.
{"formula": "Ni4Au3", "space_group": "I4/mmm", "property": "magnetic ground state among collinear orders", "method": {"name": "r²SCAN", "program": "dft", "known_error": "On metals of V to Ni other than oxides and halides in our tests, it told rightly whether a magnet has a net moment or is an antiferromagnet in 82 of 96, made strong magnets' net moments 14% too large on average, and gave moments to 13 of 22 that have no magnetic order. Its competing phases and elements may have used any of our builds. Put on one zero, their energies agreed within 0.13 meV per atom in nine of ten, but about one magnetic run in fifty ended in another state."}, "notes": ["The moments are spins alone, and a site's is that within a sphere whose radius is about 0.4 of its atom's shortest bond.", "A label such as Ni1 counts that element's sites, in the structure's order.", "The values with spin–orbit coupling rest on a further run, with no atom moved and the spins started along c. All the others leave it out.", "Plain r²SCAN's moments in the antiferromagnetic metals that we tested were about right where the measured ones are large, but 1 to 2 μB too high where those are about 2 μB or less. Plain r²SCAN also gives moments, small or large, to many metals that have no magnetic order."], "caution": "Some of these results are doubtful; see the notes after them.", "structure": {"cell": {"a": 2.786, "c": 24.518}, "sites": [["Ni", "4e", 0, 0, 0.1299], ["Ni", "4e", 0, 0, 0.4254], ["Au", "2a", 0, 0, 0], ["Au", "4e", 0, 0, 0.2959]], "relaxed_in": "r²SCAN", "starting_structure": "a calculated one from the Alexandria database"}, "values": {"magnetic_order": "antiferromagnetic", "kind_of_order_is_decided_in_this_method": false, "net_moment_μB_per_formula_unit": 0.0, "site_moments_μB": {"Ni1": [0.77, -0.77], "Ni2": [0.77, -0.77]}, "with_spin_orbit": {"sizes_of_spin_moments_μB": {"Ni": 0.76}}, "without_it_on_the_same_k_points": {"sizes_of_spin_moments_μB": {"Ni": 0.77}}, "list_of_orders": [{"order": "the ground state's order (spins opposed in none of the Ni1–Ni2 pairs at 2.39 Å, none of the Ni2–Ni2 pairs at 3.66 Å, all of the Ni1–Ni1 pairs at 6.21 Å and none at 6.23 Å)", "energy_meV_per_magnetic_atom": -2.5}, {"order": "spins opposed in none of the Ni1–Ni2 pairs at 2.39 Å, all of the Ni2–Ni2 pairs at 3.66 Å, all of the Ni1–Ni1 pairs at 6.21 Å and none at 6.23 Å", "energy_meV_per_magnetic_atom": -2.1}, {"order": "spins opposed in none of the Ni1–Ni2 pairs at 2.39 Å, all of the Ni2–Ni2 pairs at 3.66 Å, none of the Ni1–Ni1 pairs at 6.21 Å and none at 6.23 Å", "energy_meV_per_magnetic_atom": -0.6}, {"order": "parallel spins", "energy_meV_per_magnetic_atom": 0}]}, "ground_state": {"method": "r²SCAN", "program": "dft", "energy_above_hull_meV_per_atom": 103}, "notes_on_the_results": {"notes": ["By their coarse meshes of k-points, the list's energies can be several meV off.", "The magnetic order is undecided, since the lowest states are too close to rank with confidence. One of them has a net moment of 2.8 μB per formula unit, and the values are for another. Spins are parallel out to 6.06 Å, and opposed in all of the Ni1–Ni1 pairs at 6.21 Å and in none at 6.23 Å.", "This is the lowest state found from 20 collinear starts. The list's distances and energies, per Ni, are from rougher runs with fewer k-points, on the structure relaxed from parallel spins. With the full k-points, and relaxed only where that promised a gain, this state lies 0.4 meV per Ni below parallel spins. Relaxing this order promised next to no gain, so its structure is the one to which the parallel start relaxed. The list leaves out further states, from +45 up."]}}